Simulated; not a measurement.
{"formula": "Cs2AgPdCl5", "space_group": "P4/mmm", "property": "band gap", "method": {"name": "HSE06, without phonons or spin–orbit coupling, but for the values that name the coupling", "program": "dft", "known_error": "We have no test on such crystals, and in our tests on nine compounds of Pd, Pt or Ir without moments, none an oxide, fluoride or chloride, HSE06 missed the measured gap by 0.3 eV on average, either way."}, "values": {"band_gap_eV": 1.5, "gap_type": "indirect", "valence_top_at": "R", "conduction_bottom_at": "M", "least_direct_gap_eV": 2.18, "least_direct_gap_at": "R", "band_gap_with_spin_orbit_eV": 1.49}, "structure": {"cell": {"a": 7.259, "c": 4.954}, "sites": [["Cs", "2e", 0, 0.5, 0.5], ["Ag", "1a", 0, 0, 0], ["Pd", "1c", 0.5, 0.5, 0], ["Cl", "1b", 0, 0, 0.5], ["Cl", "4j", 0.2736, 0.2736, 0]], "relaxed_in": "r²SCAN+rVV10", "starting_structure": "a calculated one from the Open Quantum Materials Database"}, "ground_state": {"method": "r²SCAN+rVV10", "program": "dft", "energy_above_hull_meV_per_atom": 0, "band_gap_eV": 0.65, "magnetic_order": "none"}, "notes_on_the_results": {"notes": ["The gap with spin–orbit coupling is HSE06's, less the 0.01 eV that the coupling takes from the gap in r²SCAN on this structure."]}, "run_times": {"this_property": ["HSE06 single point with band energies (9 atoms, 54 k-points, bands at 3 k-points): 17 s on 16 vCPUs (AMD EPYC).", "r²SCAN single point, 2 runs (9 atoms): 6 s (48 k-points) and 10 s (144 k-points) on 4 vCPUs (AMD EPYC).", "r²SCAN single point with band energies, 2 runs (9 atoms, 90 k-points): 10 s (bands at 8 k-points) and 23 s (bands at 59 k-points) on 4 vCPUs.", "r²SCAN+SOC single point with band energies (9 atoms, 54 k-points, with a search for the band edges over many further k-points): 12 s on 16 vCPUs (Intel Xeon).", "Together these used 11 vCPU-minutes.", "Of these, the runs added for a study of the band edges with spin–orbit coupling (methods run: r²SCAN, r²SCAN+SOC) used 6.5 vCPU-minutes.", "A calculation may also rest on runs that weren't added for it."]}}